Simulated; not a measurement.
{"formula": "Ti12In3Bi", "space_group": "Pmmm", "property": "plasma frequency and Fermi velocity", "method": {"name": "r²SCAN", "program": "The DFT code and BoltzTraP2 26.3.1", "known_error": "In our tests on 28 metals, its plasma frequencies missed the measured ones by 13% in the median and were mostly too high, most of all in the magnets Fe and FeSn, at 1.7 and 2.6 times the measured."}, "notes": ["BoltzTraP2 interpolated the bands from 2177 irreducible k-points. The sums over the Fermi surface are at 300 K, without spin–orbit coupling. The plasma frequency is Drude's, unscreened. All electrons are taken to have one mean free path λ, which isn't calculated. Correlations that make electrons heavier are left out.", "These are the figures of the magnetic order that is given, and can change much with that order.", "The remaining notes are on the crystal's structure and ground state.", "r²SCAN can give a metal moments that are too large, or that the real one lacks, and can choose the wrong order."], "caution": "The crystal's structure or ground state is in some doubt; see the notes after the results.", "values": {"plasma_frequency_eV": 2.26, "rms_fermi_velocity_1e5_m_per_s": 2.19, "resistivity_times_mean_free_path_1e-16_ohm_m2": 22.5, "lowest_plasma_frequency_eV": 2.22, "highest_plasma_frequency_eV": 2.31, "resistivity_times_mean_free_path_along_best_axis_1e-16_ohm_m2": 21.1, "resistivity_times_mean_free_path_along_worst_axis_1e-16_ohm_m2": 24.1, "spin_polarisation_of_current_percent": 26}, "structure": {"cell": {"a": 5.296, "b": 5.293, "c": 10.597}, "sites": [["Ti", "2i", 0.2506, 0, 0], ["Ti", "2j", 0.245, 0, 0.5], ["Ti", "2r", 0, 0.5, 0.1252], ["Ti", "2r", 0, 0.5, 0.3729], ["Ti", "4v", 0.5, 0.2483, 0.2461], ["In", "1f", 0.5, 0.5, 0], ["In", "2q", 0, 0, 0.2504], ["Bi", "1h", 0.5, 0.5, 0.5]], "relaxed_in": "r²SCAN", "starting_structure": "a calculated one from the Alexandria database"}, "ground_state": {"method": "r²SCAN", "program": "dft", "energy_above_hull_meV_per_atom": 8, "magnetic_order": "ferromagnetic", "kind_of_order_is_decided_in_this_method": false}, "notes_on_the_results": {"notes": ["The plasma frequency is 2.31 eV along a, 2.25 along b and 2.22 along c, with a root mean square of 2.26.", "The resistivity times λ is 21.1 × 10⁻¹⁶ Ω m² along a, 22.4 along b and 24.1 along c, with a harmonic mean of 22.5.", "The mean plasma frequency is 1.79 eV for the majority spin and 1.38 eV for the minority spin, which add in squares. In these sums the two spins have 0.49 and 0.26 states per eV and atom, with root-mean-square velocities of 2.15 and 2.27 × 10⁵ m/s. With one relaxation time, the current's spin polarisation is 26%, in favour of the majority spin.", "The remaining notes are on the crystal's structure and ground state.", "The magnetic order is undecided, since the lowest states are too close to rank with confidence."]}, "run_times": {"this_property": ["r²SCAN single point with band energies, 24 runs (16 atoms, 320 k-points, spin-polarised): from 60 s (bands at 60 k-points) to 2.2 min (bands at 428 k-points) on 16 vCPUs, summing to 36 min.", "BoltzTraP2, band interpolation and Boltzmann transport, 5 runs (16 atoms): from 5 s (23 bands, 60 irreducible k-points) to 34 s (24 bands, 2,177 irreducible k-points) on 4 vCPUs (AMD EPYC), summing to 60 s.", "Together these used 9.8 vCPU-hours."]}}